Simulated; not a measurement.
{"formula": "RbSiHSe3", "space_group": "C2/m", "property": "orbital make-up of the electronic states", "method": {"name": "r²SCAN+rVV10, with Löwdin's projections of the states", "program": "our DFT code", "known_error": "In our tests on 61 crystals, our DFT code and VASP agreed within 0.05 eV on a centre and 1 point on a share nine times in ten, but another choice of orbitals often changes a share by 10 to 60% of itself, and typically moves a centre by 0.1 eV, or by 0.3 for an early metal's d and 0.7 for a metal's p."}, "notes": ["Our DFT code projects the states on free atoms' orbitals, made orthogonal by Löwdin's method, and our own script averages over energy, so counts and shares are approximate.", "A shell's centre is the mean energy of the middle 80% of its filled states, over all its element's atoms, and its marks are the means around their 10% and 90% points. Its count includes its share of the bonds, so a formally empty shell has one too.", "Energies are from the valence-band top, and states are counted down to −12 eV, or −17 for Rb 4p, Si 3p and Se 4p. A shell may have gaps between its marks, so its centre is a mean and needn't be a level. Weight in a distant band can pull a mark far out, and the centre too.", "The shares of the highest filled and the lowest empty state are means over any states that are degenerate with them. Those within 0.3 eV can differ, since a flatter band nearby can outweigh that state.", "The rest of the states lies in shells that aren't named, such as most elements' outer s, or in no orbital, as between the atoms. Most metals' empty p shells aren't projected on, so their neighbours' counts and shares take in part of that weight.", "These states are calculated without spin–orbit coupling, which would split Rb 4p and Se 4p.", "The remaining notes are on the crystal's structure and ground state.", "The gap in r²SCAN+rVV10 is typically 20 to 30% too narrow, by our tests."], "values": {"filled_shells": {"Rb 4p": {"electrons_per_atom": 6.0, "centre_eV": -10.76, "lower_mark_eV": -10.9, "upper_mark_eV": -10.7}, "Si 3p": {"electrons_per_atom": 2.3, "centre_eV": null, "lower_mark_eV": null, "upper_mark_eV": -2.5}, "H 1s": {"electrons_per_atom": 0.7, "centre_eV": -5.05, "lower_mark_eV": -6.4, "upper_mark_eV": -3.4}, "Se 4p": {"electrons_per_atom": 4.6, "centre_eV": -2.32, "lower_mark_eV": -5.7, "upper_mark_eV": -0.5}}, "shares_within_0.3_eV_of_the_valence_band_top_percent": {"Se 4p": 98, "the rest": 2}, "shares_within_0.3_eV_of_the_conduction_band_bottom_percent": {"Se 4p": 34, "Si 3p": 24, "H 1s": 3, "the rest": 39}, "shares_of_the_highest_filled_state_percent": {"Se 4p": 99, "the rest": 1}, "shares_of_the_lowest_empty_state_percent": {"Si 3p": 33, "Se 4p": 29, "H 1s": 3, "the rest": 36}}, "structure": {"cell": {"a": 13.211, "b": 7.435, "c": 6.578, "beta": 110.47}, "sites": [["Rb", "4i", 0.1484, 0, 0.7606], ["Si", "4i", 0.4353, 0, 0.6478], ["H", "4g", 0, 0.2439, 0], ["Se", "4i", 0.3795, 0, 0.274], ["Se", "8j", 0.1157, 0.241, 0.2418]], "relaxed_in": "r²SCAN+rVV10", "starting_structure": "a calculated one from the Alexandria database"}, "ground_state": {"method": "r²SCAN+rVV10", "program": "our DFT code", "energy_above_hull_meV_per_atom": 20, "magnetic_order": "none"}, "notes_on_the_results": {"notes": ["Part of Si 3p lies far down, among the s bands, which pull its lower mark down to −13.1 eV, and can pull its centre too, which comes out at −6.04 eV, so neither is given as a value.", "The highest energy at which Rb 4p holds most of the states is −10.68 eV, and the next band begins 3.00 eV above that."]}, "run_times": {"this_property": ["Our DFT code, r²SCAN+rVV10 single point with density of states (12 atoms, 4×4×4 k-mesh, 9×9×9 k-mesh for the density of states): 30 s on 16 vCPUs (Intel Xeon)."]}}